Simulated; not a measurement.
{"material": "amorphous SiO₂/largely crystalline HfO₂ with an oxide layer of 75% Sn and 25% Lu", "family": "dipole layers between amorphous silica and largely crystalline hafnia", "design": {"dopant": "Lu", "codopant": "Sn", "share": 75}, "added_cations_1e14_per_cm2": {"Lu": 1.81, "Sn": 5.44}, "method": "Learned potentials made this structure. NEP89 quenched the two films, and PET-MAD relaxed them, and then, with every mass set to 25 u, melted the middle of the stack at 5000 K, held it at 3200 K for 4.5 ps, cooled it to 1400 K in 9 ps and then to 100 K, and relaxed it. r²SCAN at 500 eV (PAW, Γ point, dipole correction) then relaxed it for up to 12 steps, towards 0.12 eV/Å. Atoms tagged 0 stayed where the potentials put them, and those tagged 2 moved as one body. The undoped stacks' and crystalline oxides' values were calculated beforehand in the DFT code, with the same PAW files. A threshold shift is the vacuum step of a blank, which is the same stack with a layer of HfO₂, less this stack's.", "check_against_measurements": "This method missed its check: for six elements, differences between mean shifts were 0.32 V off, where 0.25 was allowed and predicting no change gives 0.44. That supports a large change's direction, and not its size. The other quantities are unchecked. No measured shift was compared for Lu. No measured shift was compared for Sn.", "limits": "There is no silicon channel, gate metal or fixed charge, and the layer was put at the interface by hand. The potentials have no explicit long-range electrostatics. PET-MAD's energies favour large dipoles more than r²SCAN's do, so it probably exaggerates differences between layers. The slab's free faces can set its gap. The melt's height is fixed by an assumed volume for each oxide, which the added thickness mostly repeats.", "note": "This is one small glass. Its step scatters from glass to glass by 0.6 to 1.2 V, depending on the layer, so only the mean of many is a prediction. A state's shares are as the DFT code divides it among the atoms, and another division would give other shares.", "zero_of_the_shifts": "The blank only adds HfO₂ to HfO₂, which should shift nothing, yet its vacuum step lies 0.26 ± 0.05 V from that of the stack with no layer, for an unknown cause. So the zero of these shifts is unsure by about that much, and those from the blank were mostly more negative than the measured ones. This layer's mean shift is negative from the blank and positive from the stack with no layer, so the calculation doesn't show which way it moves a threshold.", "threshold_shift_of_all_cells_V": {"mean": -0.09, "standard_error": 0.071, "cells": 122, "mean_from_the_stack_with_no_layer": 0.162}, "r2SCAN": {"vacuum_step_hafnia_less_silica_eV": -0.873, "slab_gap_eV": 2.894, "highest_filled_state_shares": {"O": 0.95, "Si": 0.0, "Hf": 0.04, "Sn": 0.01, "Lu": 0.0}, "lowest_empty_state_shares": {"O": 0.56, "Si": 0.0, "Hf": 0.12, "Sn": 0.31, "Lu": 0.01}, "threshold_shift_V": -0.011, "largest_force_left_eV_per_angstrom": 0.114, "dopants": {"Lu": {"effective_coordination_number": 4.36, "oxygen_bond_angstrom": 2.146, "share_of_its_oxygens_on_Si": 0.4, "share_of_its_oxygens_on_Hf": 0.6}, "Sn": {"effective_coordination_number": 4.95, "oxygen_bond_angstrom": 2.035, "share_of_its_oxygens_on_Si": 0.04, "share_of_its_oxygens_on_Hf": 0.83}}, "Si_O_Si_bridges": 46, "oxygens_on_one_Si": 4, "O_O_bonds": 0}, "structure_from_the_learned_potentials": {"cell_angstrom": [10.5, 10.5, 29.0], "elements": "O Si O O O O Si O O O Si O O Si O O Si Si Si O O Si O O O Si Si O Si O O O Si O O Si Si O O Si O Si O Si O O O O Si Si O O Si O O Si O O Si O O O O O O O Si O O O Si O O O Hf O O O O O Hf O O Hf O O Hf O O O Hf O O O Hf O O O Hf O Hf O O O O O O O O O O O Hf O O Hf Hf Hf O O Hf O O Hf Hf Hf Hf Hf Hf Hf O O O Hf Hf Hf O O O O O O Hf O O Sn O O Lu O O O O Sn Lu Sn Sn O Sn O O O O O Sn O O", "tags": "01001000101100110111010010110011010010011000100000010010000101110110111111221222111211221221211221211122211212222211212222212122211111112111121211111111111111111111111", "positions_angstrom": [[7.891, 5.193, 6.222], [9.257, 1.992, 10.354], [6.822, 0.282, 7.951], [1.609, 0.13, 7.902], [1.851, 1.666, 10.176], [0.536, 1.276, 5.78], [8.693, 3.921, 6.886], [8.406, 7.182, 7.923], [3.88, 1.122, 11.822], [0.491, 7.145, 7.815], [8.765, 4.751, 9.954], [7.797, 1.844, 9.735], [2.058, 3.404, 5.272], [9.74, 7.282, 8.862], [9.575, 6.13, 10.006], [6.939, 8.817, 9.873], [4.563, 2.6, 8.16], [1.247, 8.346, 10.617], [3.399, 5.032, 11.604], [7.202, 4.962, 10.241], [5.439, 8.671, 7.655], [7.885, 0.381, 12.476], [3.94, 5.146, 5.133], [1.858, 6.798, 5.542], [2.878, 5.445, 10.105], [4.308, 0.776, 5.832], [5.97, 5.854, 10.732], [1.429, 9.717, 11.407], [6.03, 9.64, 8.805], [7.02, 7.79, 5.749], [5.31, 9.209, 11.976], [6.49, 0.98, 11.939], [7.302, 1.797, 8.218], [10.324, 8.516, 9.739], [4.41, 7.724, 5.387], [0.564, 7.515, 6.219], [6.708, 8.51, 11.467], [9.622, 7.086, 5.591], [4.414, 2.258, 5.083], [3.146, 2.242, 10.91], [9.218, 0.976, 11.641], [1.221, 1.483, 8.704], [6.127, 2.892, 8.258], [3.434, 6.524, 5.869], [5.014, 4.852, 11.543], [3.928, 3.719, 7.206], [5.436, 10.142, 5.474], [4.317, 1.161, 7.423], [8.194, 6.815, 6.342], [3.628, 3.622, 5.617], [8.135, 2.38, 6.934], [3.196, 6.022, 12.876], [0.884, 2.815, 6.201], [3.536, 6.479, 7.479], [10.158, 1.471, 9.126], [1.424, 10.497, 6.28], [8.848, 4.271, 8.446], [2.868, 0.084, 5.544], [5.616, 8.594, 6.038], [9.448, 3.541, 10.828], [0.703, 9.109, 5.961], [6.638, 6.946, 11.74], [2.815, 3.506, 11.908], [5.034, 0.003, 9.779], [10.112, 3.799, 6.112], [4.056, 2.734, 9.678], [3.463, 6.658, 9.133], [1.507, 2.741, 7.717], [5.055, 6.654, 9.629], [7.928, 9.26, 12.234], [5.133, 0.218, 11.396], [2.554, 7.93, 9.63], [6.944, 3.325, 19.63], [6.461, 0.928, 20.262], [10.061, 0.665, 22.388], [8.313, 10.049, 22.101], [2.969, 0.676, 20.34], [6.561, 9.727, 23.912], [8.312, 7.325, 21.909], [8.309, 2.076, 21.901], [5.065, 2.414, 19.684], [3.088, 6.127, 20.223], [5.831, 6.56, 15.482], [4.81, 8.579, 23.49], [9.805, 6.135, 20.25], [6.865, 6.073, 20.325], [1.31, 8.581, 23.493], [1.309, 4.802, 22.103], [7.091, 9.476, 16.645], [4.81, 10.05, 22.098], [8.31, 3.326, 23.487], [8.312, 9.974, 19.217], [8.311, 4.8, 22.101], [4.063, 3.597, 14.809], [4.55, 7.717, 19.76], [3.062, 2.034, 23.857], [3.065, 7.285, 23.866], [2.853, 1.576, 15.872], [6.56, 5.914, 22.392], [1.29, 4.767, 18.862], [1.27, 6.719, 13.607], [10.475, 8.631, 19.839], [4.808, 4.802, 22.102], [6.557, 7.286, 23.86], [6.559, 2.034, 23.855], [2.663, 8.532, 19.662], [9.651, 3.321, 19.915], [4.806, 7.326, 21.906], [1.306, 1.552, 13.598], [4.808, 2.076, 21.901], [10.057, 2.033, 23.86], [1.31, 10.051, 22.1], [3.06, 0.665, 22.386], [1.307, 7.328, 21.911], [6.281, 1.6, 15.349], [8.427, 1.606, 19.698], [8.312, 8.578, 23.492], [8.286, 4.898, 19.381], [3.059, 9.727, 23.913], [1.307, 2.078, 21.903], [4.809, 3.326, 23.487], [10.062, 9.725, 23.916], [10.058, 7.283, 23.869], [8.353, 8.09, 19.924], [10.06, 5.916, 22.395], [1.109, 8.273, 16.121], [1.308, 3.329, 23.489], [6.562, 0.663, 22.385], [3.059, 5.917, 22.394], [6.376, 10.178, 18.518], [0.984, 7.033, 17.741], [2.603, 5.086, 16.614], [4.777, 3.586, 17.825], [2.063, 3.121, 14.393], [1.419, 10.207, 19.531], [3.412, 4.921, 18.442], [6.559, 4.475, 23.915], [4.854, 6.329, 18.309], [1.512, 9.862, 17.422], [10.231, 0.787, 20.343], [9.13, 4.767, 17.601], [10.06, 4.474, 23.917], [1.158, 6.989, 19.726], [3.058, 4.475, 23.917], [4.998, 8.76, 17.953], [0.435, 5.103, 16.853], [7.926, 7.128, 18.199], [1.266, 1.679, 18.568], [4.009, 5.77, 15.0], [0.537, 8.722, 14.237], [4.956, 1.123, 18.111], [0.979, 7.174, 11.719], [1.168, 4.761, 13.824], [4.708, 2.254, 16.297], [0.312, 10.409, 13.003], [1.038, 1.265, 16.666], [6.336, 7.497, 17.051], [3.231, 3.394, 19.905], [1.17, 3.051, 20.007], [7.793, 1.447, 17.782], [8.444, 0.596, 13.945], [2.607, 7.442, 15.116], [0.098, 6.533, 15.438], [9.947, 0.32, 16.016], [7.963, 0.668, 15.923], [6.331, 8.719, 20.05], [0.702, 3.187, 16.011]]}, "structure_after_r2SCAN": {"cell_angstrom": [10.5, 10.5, 29.0], "elements": "O Si O O O O Si O O O Si O O Si O O Si Si Si O O Si O O O Si Si O Si O O O Si O O Si Si O O Si O Si O Si O O O O Si Si O O Si O O Si O O Si O O O O O O O Si O O O Si O O O Hf O O O O O Hf O O Hf O O Hf O O O Hf O O O Hf O O O Hf O Hf O O O O O O O O O O O Hf O O Hf Hf Hf O O Hf O O Hf Hf Hf Hf Hf Hf Hf O O O Hf Hf Hf O O O O O O Hf O O Sn O O Lu O O O O Sn Lu Sn Sn O Sn O O O O O Sn O O", "tags": "01001000101100110111010010110011010010011000100000010010000101110110111111221222111211221221211221211122211212222211212222212122211111112111121211111111111111111111111", "positions_angstrom": [[7.891, 5.193, 6.222], [9.269, 1.986, 10.328], [6.822, 0.282, 7.951], [1.609, 0.13, 7.902], [1.842, 1.659, 10.182], [0.536, 1.276, 5.78], [8.693, 3.921, 6.886], [8.406, 7.182, 7.923], [3.911, 1.118, 11.822], [0.491, 7.145, 7.815], [8.792, 4.744, 9.955], [7.8, 1.859, 9.73], [2.058, 3.404, 5.272], [9.74, 7.282, 8.862], [9.598, 6.122, 9.997], [6.93, 8.795, 9.86], [4.563, 2.6, 8.16], [1.246, 8.35, 10.593], [3.431, 5.007, 11.545], [7.234, 4.954, 10.237], [5.439, 8.671, 7.655], [7.938, 0.326, 12.418], [3.94, 5.146, 5.133], [1.858, 6.798, 5.542], [2.878, 5.41, 10.059], [4.308, 0.776, 5.832], [5.98, 5.821, 10.706], [1.425, 9.715, 11.391], [6.03, 9.64, 8.805], [7.02, 7.79, 5.749], [5.309, 9.189, 11.968], [6.53, 0.94, 11.932], [7.302, 1.797, 8.218], [10.312, 8.528, 9.724], [4.41, 7.724, 5.387], [0.564, 7.515, 6.219], [6.697, 8.478, 11.452], [9.622, 7.086, 5.591], [4.414, 2.258, 5.083], [3.153, 2.214, 10.904], [9.251, 0.936, 11.576], [1.221, 1.483, 8.704], [6.127, 2.892, 8.258], [3.434, 6.524, 5.869], [5.037, 4.775, 11.472], [3.928, 3.719, 7.206], [5.436, 10.142, 5.474], [4.317, 1.161, 7.423], [8.194, 6.815, 6.342], [3.628, 3.622, 5.617], [8.135, 2.38, 6.934], [3.283, 6.043, 12.777], [0.884, 2.815, 6.201], [3.536, 6.479, 7.479], [10.154, 1.474, 9.089], [1.424, 10.497, 6.28], [8.848, 4.271, 8.446], [2.868, 0.084, 5.544], [5.616, 8.594, 6.038], [9.477, 3.527, 10.818], [0.703, 9.109, 5.961], [6.615, 6.916, 11.731], [2.841, 3.489, 11.895], [5.041, 0.002, 9.781], [10.112, 3.799, 6.112], [4.049, 2.716, 9.671], [3.462, 6.648, 9.124], [1.507, 2.741, 7.717], [5.055, 6.63, 9.616], [7.938, 9.21, 12.195], [5.156, 0.203, 11.397], [2.562, 7.928, 9.611], [7.164, 3.321, 19.498], [6.678, 0.923, 20.124], [10.281, 0.673, 22.251], [8.533, 10.057, 21.964], [3.181, 0.684, 20.204], [6.781, 9.735, 23.776], [8.532, 7.333, 21.772], [8.528, 2.084, 21.765], [5.294, 2.414, 19.555], [3.319, 6.116, 20.079], [6.0, 6.644, 15.31], [5.03, 8.588, 23.353], [10.021, 6.136, 20.112], [7.083, 6.08, 20.182], [1.53, 8.589, 23.357], [1.529, 4.811, 21.967], [7.31, 9.46, 16.516], [5.03, 10.058, 21.962], [8.53, 3.334, 23.351], [8.531, 9.97, 19.071], [8.531, 4.808, 21.964], [4.266, 3.622, 14.686], [4.772, 7.702, 19.623], [3.281, 2.042, 23.72], [3.285, 7.293, 23.729], [3.084, 1.597, 15.78], [6.78, 5.922, 22.256], [1.505, 4.75, 18.729], [1.355, 6.718, 13.539], [10.702, 8.624, 19.706], [5.028, 4.81, 21.965], [6.777, 7.294, 23.724], [6.779, 2.042, 23.718], [2.888, 8.524, 19.52], [9.876, 3.311, 19.769], [5.026, 7.335, 21.769], [1.449, 1.529, 13.622], [5.028, 2.084, 21.764], [10.277, 2.041, 23.723], [1.53, 10.059, 21.964], [3.28, 0.673, 22.25], [1.527, 7.337, 21.774], [6.493, 1.593, 15.238], [8.652, 1.596, 19.571], [8.532, 8.587, 23.355], [8.501, 4.887, 19.262], [3.279, 9.735, 23.777], [1.527, 2.086, 21.767], [5.029, 3.334, 23.35], [10.282, 9.734, 23.78], [10.278, 7.292, 23.733], [8.569, 8.088, 19.786], [10.28, 5.924, 22.258], [1.244, 8.282, 16.025], [1.528, 3.337, 23.353], [6.782, 0.671, 22.249], [3.279, 5.925, 22.257], [6.582, 10.169, 18.395], [1.2, 7.02, 17.617], [2.807, 5.082, 16.484], [5.018, 3.601, 17.683], [2.26, 3.133, 14.313], [1.64, 10.202, 19.405], [3.636, 4.912, 18.299], [6.779, 4.483, 23.778], [5.071, 6.326, 18.145], [1.694, 9.862, 17.296], [10.455, 0.787, 20.21], [9.328, 4.774, 17.477], [10.279, 4.482, 23.78], [1.378, 6.986, 19.6], [3.278, 4.483, 23.78], [5.207, 8.762, 17.821], [0.629, 5.093, 16.742], [8.13, 7.148, 18.052], [1.47, 1.66, 18.429], [4.169, 5.818, 14.874], [0.626, 8.684, 14.152], [5.191, 1.134, 17.975], [1.001, 7.147, 11.652], [1.322, 4.76, 13.809], [4.933, 2.273, 16.165], [0.351, 10.435, 13.043], [1.26, 1.249, 16.522], [6.536, 7.498, 16.917], [3.449, 3.385, 19.753], [1.394, 3.03, 19.858], [8.032, 1.465, 17.646], [8.575, 0.526, 13.858], [2.732, 7.453, 14.999], [0.222, 6.533, 15.365], [10.157, 0.334, 15.841], [8.162, 0.654, 15.83], [6.546, 8.717, 19.921], [0.902, 3.176, 15.942]]}, "run_times": ["melt and quench of 2 cells with the learned potential PET-MAD, 64 runs (167 atoms): 2,305 to 6,877 s each on 4 vCPUs (AMD EPYC, Intel Xeon).", "r²SCAN relaxation, 128 runs (167 atoms): 154 to 1,148 s each on 16 vCPUs (AMD EPYC, Intel Xeon).", "HSE06 single point, 4 runs (167 atoms): 559 to 958 s each on 16 vCPUs (AMD EPYC, Intel Xeon)."]}